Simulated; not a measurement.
{"formula": "Ba4OF6", "space_group": "P4_2/nmc", "property": "lattice thermal conductivity", "of": {"temperature_K": 300}, "method": {"name": "the phonons' Boltzmann equation with three-phonon, four-phonon and isotope scattering, and wave-like tunnelling between branches, on forces from r²SCAN", "program": "The DFT code, phono3py 4.13 and FourPhonon 1.3, with our own scripts for the force constants", "known_error": "In our test of r²SCAN near 300 K on 44 crystals that are bonded in three dimensions, it lay typically 13% above single crystals' measured values and 50% above polycrystals', and one in ten was off by a factor of 2."}, "notes": ["The crystal is taken as perfectly ordered, and any mixing of its elements on one kind of site, as in a solid solution, would usually lower the conductivity, and greatly if their masses differ widely.", "The conductivity is a mean over directions, for the perfect lattice as it is at 0 K, whether or not that survives to this temperature.", "The force constants were fitted to the forces in 62 randomly displaced supercells, with Born charges found by perturbation theory with r²SCAN.", "The strongest bonds set the cubic forces' share, which says little of a loosely held atom.", "The carriers' medians are weighted by the heat that each mode carries, and that of the free path needn't be the product of the other two. These medians follow whichever modes still carry the heat, so more scattering can raise them.", "Branches are counted from the lowest at each wavevector.", "The phonons' mesh has 225 wavevectors, and a listed mode's share of the heat is that of all its equivalent wavevectors together. The modes nearest Γ also stand for the longer waves that the mesh misses, so their shares, and those of the lowest frequencies, depend on the mesh.", "Tunnelling between branches is in the conductivity, and is left out of the shares of the heat and of the medians.", "Wavevectors q are in the reciprocal axes of the conventional cell.", "The remaining notes are on the crystal's structure and ground state.", "The gap of a halide in r²SCAN is typically 25 to 35% too narrow, by our tests."], "caution": "Some of these results are doubtful; see the notes after them.", "values": {"conductivity_W_per_m_K": 4.1, "conductivity_by_axis_W_per_m_K": {"a": 4.3, "b": 4.3, "c": 3.7}, "isotopically_pure_conductivity_W_per_m_K": 4.1, "conductivity_in_100_nm_grains_W_per_m_K": 2.6, "conductivity_by_axis_within_one_100_nm_grain_W_per_m_K": {"a": 2.7, "b": 2.7, "c": 2.5}, "frequency_below_which_heat_is_carried_in_100_nm_grains_cm-1": {"50%": 49, "90%": 100}, "percent_of_heat_by_the_lowest_three_branches_in_100_nm_grains": 57, "lattice_thermal_diffusivity_mm2_per_s": 2.3, "isochoric_heat_capacity_MJ_per_m3_K": 1.79, "heat_carriers": {"median_free_path_nm": 54, "median_speed_km_per_s": 2.0, "median_lifetime_ps": 20, "percent_of_heat_capacity_that_carries_half_the_heat": 0.87}, "frequency_below_which_heat_is_carried_cm-1": {"50%": 38, "90%": 88}, "percent_of_heat_by_frequency_cm-1": {"0 to 20": 19, "20 to 40": 33, "40 to 60": 23, "60 to 80": 11, "80 to 100": 7, "100 to 120": 2, "over 120": 4}, "percent_of_heat_by_branch": {"1": 29, "2": 21, "3": 21, "4": 5, "5": 2, "6": 3, "7 to 66": 19}, "modes_that_carry_the_most_heat": [{"branch": 1, "at": "q = (1/5, 0, 0)", "equivalent_wavevectors": 4, "frequency_cm-1": 15, "speed_km_per_s": 1.9, "lifetime_ps": 190, "percent_of_heat": 6.1}, {"branch": 3, "at": "q = (1/5, 0, 0)", "equivalent_wavevectors": 4, "frequency_cm-1": 32, "speed_km_per_s": 4.0, "lifetime_ps": 43, "percent_of_heat": 5.9}, {"branch": 1, "at": "q = (1/5, 0, 1/9)", "equivalent_wavevectors": 8, "frequency_cm-1": 19, "speed_km_per_s": 1.9, "lifetime_ps": 98, "percent_of_heat": 4.5}, {"branch": 2, "at": "q = (1/5, 0, 1/9)", "equivalent_wavevectors": 8, "frequency_cm-1": 20, "speed_km_per_s": 1.9, "lifetime_ps": 78, "percent_of_heat": 3.9}, {"branch": 3, "at": "q = (1/5, 0, 1/9)", "equivalent_wavevectors": 8, "frequency_cm-1": 41, "speed_km_per_s": 4.1, "lifetime_ps": 16, "percent_of_heat": 3.6}, {"branch": 3, "at": "q = (0, 0, 1/9)", "equivalent_wavevectors": 2, "frequency_cm-1": 24, "speed_km_per_s": 4.0, "lifetime_ps": 64, "percent_of_heat": 3.0}, {"branch": 1, "at": "q = (1/5, 1/5, 1/9)", "equivalent_wavevectors": 8, "frequency_cm-1": 24, "speed_km_per_s": 2.0, "lifetime_ps": 53, "percent_of_heat": 2.5}, {"branch": 3, "at": "q = (1/5, 1/5, 0)", "equivalent_wavevectors": 4, "frequency_cm-1": 44, "speed_km_per_s": 3.9, "lifetime_ps": 24, "percent_of_heat": 2.5}], "heat_capacity_weighted_anharmonic_linewidth_percent_of_frequency": 3.2, "cubic_forces_at_classical_thermal_displacements_percent_of_harmonic": 23, "four_phonon_percent_of_heat_carrying_phonons_scattering": 6, "tunnelling_percent_of_conductivity": 8}, "structure": {"origin_choice": 2, "cell": {"a": 8.701, "c": 6.255}, "sites": [["Ba", "8g", 0.25, 0.0037, 0.0441], ["O", "2a", 0.75, 0.25, 0.75], ["F", "4d", 0.25, 0.25, 0.2851], ["F", "8f", 0.5276, 0.4724, 0.25]], "relaxed_in": "r²SCAN", "starting_structure": "a calculated one from the Materials Project"}, "ground_state": {"method": "r²SCAN", "program": "dft", "energy_above_hull_meV_per_atom": 25, "magnetic_order": "none"}, "notes_on_the_results": {"notes": ["The conductivity would be 6% higher without four-phonon scattering, and unchanged in the relaxation-time approximation.", "Our own correction for the longest sound waves, which phono3py's mesh samples poorly, gives 15% of the conductivity.", "The grains' walls are taken to scatter every phonon. The conductivity in grains includes 0.31 W/(m K) of tunnelling, which was calculated again with the walls' scattering added to the modes' widths. The values by axis within one grain include tunnelling.", "Tunnelling isn't calculated again for the mean values without four-phonon scattering and with one isotope of each element, but is held at 0.31 W/(m K).", "By the fitted force constants, the lowest optical mode at Γ is 62 cm⁻¹, moving the atoms mostly perpendicular to c, with 93% of its kinetic energy on Ba; and the lowest mode of the waves that double the cell, at X, is 36 cm⁻¹, moving the atoms mostly perpendicular to c, with 84% of its kinetic energy on Ba and 14% on F. Under 40 cm⁻¹ the fit can be off by tens of cm⁻¹, and can hide a weak instability. A mode can be low because its atoms are heavy, so these shares needn't show which atom is held most loosely.", "A separate calculation of its harmonic spectrum, by frozen waves, found no imaginary mode at its own wavevectors.", "The remaining notes are on the crystal's structure and ground state.", "Learned potentials relaxed some other structures of this formula and put them higher, and DFT didn't calculate them, so one may still be lower."]}, "run_times": {"this_property": ["Drawing of randomly displaced supercells: 1 s on 4 vCPUs (AMD EPYC).", "r²SCAN single point, 12 runs: from 10 s (66 atoms, 2 k-points) to 1.7 min (110 atoms, 2 k-points) on 4 vCPUs, summing to 7.6 min.", "r²SCAN single point, 47 runs: from 7 s (66 atoms, 4 k-points) to 41 s (110 atoms, 4 k-points) on 16 vCPUs, summing to 13 min.", "r²SCAN single point, 7 runs (110 atoms, 4 k-points): 3 s each on one H100 GPU, summing to 21 s.", "r²SCAN DFPT permittivity and Born charges with their ground state (22 atoms, 24 k-points, further k-points of its own for the field's response): 76 s on 4 vCPUs (Intel Xeon Platinum 8488C).", "phono3py and FourPhonon, phonon Boltzmann transport with three-phonon scattering and randomly sampled four-phonon processes, after a fit of force constants to given forces (22 atoms, 225 three-phonon q-points): 2.5 min on 16 vCPUs (AMD EPYC).", "Together these used 4.6 vCPU-hours and 21 s of an H100."]}}